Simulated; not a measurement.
{"formula": "GeSe", "space_group": "Pnma", "property": "relaxed structure and ground state", "method": {"name": "r²SCAN0", "program": "dft", "in_general": "The crystal is relaxed with density functional theory in a plane-wave PAW code, using r²SCAN0, a hybrid of r²SCAN with a quarter of exact exchange, with spin. DFT starts from a learned potential's guess (PET-MAD or PET-OMat) where that lies near the starting structure, and from the starting structure too where the guess goes far. A few collinear magnetic orders are tried wherever a moment survives, and the relaxation keeps the starting symmetry unless such an order lowers it. All this is at 0 K, for perfectly ordered crystals, without zero-point energy, spin–orbit coupling, a Hubbard U or long-range dispersion forces. Here r²SCAN relaxes each crystal first and searches its magnetic orders. r²SCAN0 then relaxes it again on a coarser k-mesh, and its energy is corrected to the usual mesh by the change that r²SCAN shows between the two. In HSE06, where we tested it, that leaves an error of about 2 meV per atom in an insulator, and up to 20 in a metal. Where both functionals give a crystal no moments and a gap of over 0.15 eV, and r²SCAN shows that the coarser mesh displaces its structure, that is corrected in the same way.", "caveats": ["r²SCAN0 is meant for wide gaps. In our tests, those that it put under 5 eV were 0.8 eV too wide on average."]}, "structure": {"cell": {"a": 11.223, "b": 3.766, "c": 4.654}, "sites": [["Ge", "4c", 0.13, 0.25, 0.1186], ["Se", "4c", 0.3489, 0.25, 0.9822]], "relaxed_in": "r²SCAN0", "starting_structure": "a measured one from the Crystallography Open Database", "before_relaxation": {"space_group": "Pnma", "cell": {"a": 10.79, "b": 3.82, "c": 4.38}, "sites": [["Ge", "4c", 0.121, 0.25, 0.106], ["Se", "4c", 0.352, 0.25, 0.997]]}}, "values": {"volume_Å3_per_atom": 24.59, "density_g_per_cm3": 5.12, "formation_energy_eV_per_atom": -0.19, "band_gap_eV": 2.18, "least_direct_gap_eV": 2.18, "magnetic_order": "none"}, "measured": ["Measured at an unlisted temperature: a = 10.790 Å, b = 3.820 Å and c = 4.380 Å (Okazaki, Journal of the Physical Society of Japan 13, 1151, 1958; COD 1528768). The relaxed volume is 9.0% larger. In the measured cell, the relaxed fractional coordinates put every atom within 0.12 Å of its measured place."], "notes_on_the_results": {"notes": ["Relaxed GeSe: space group Pnma, 8 atoms in the primitive cell, 24.59 Å³ per atom, 5.12 g/cm³", "Neighbours: Ge has 3 Se at 2.54 Å [GeSe₃ trigonal pyramid]. Se has 3 Ge at 2.54 Å. The shortest Ge–Ge distance is 3.64 Å.", "The strongest bonds, judged by their lengths, form layers, and the shortest contact between those is Ge–Ge at 3.64 Å.", "Formation energy: −0.190 eV per atom, from Ge (space group Fd-3m) and trigonal Se (space group P3_121).", "Magnetism: no moments.", "r²SCAN had relaxed the crystal to 24.78 Å³ per atom.", "Band gap (r²SCAN0): 2.18 eV, direct, at Γ. On this structure r²SCAN's gap is 1.08 eV, and direct. r²SCAN0 is meant for wide gaps. In our tests, those that it put under 5 eV were 0.8 eV too wide on average."]}, "run_times": {"this_calculation": ["r²SCAN single point, 3 runs (8 atoms): from 12 s (24 k-points) to 42 s (50 k-points, spin-polarised) on 4 vCPUs (Intel Xeon), summing to 72 s.", "r²SCAN relaxation (8 atoms, 50 k-points, 9 steps): 81 s on 4 vCPUs (Intel Xeon).", "r²SCAN relaxation (8 atoms, 210 k-points, 7 steps): 47 s on 16 vCPUs (AMD EPYC).", "r²SCAN0 relaxation (8 atoms, 24 k-points, 7 steps): 3.5 min on 16 vCPUs (AMD EPYC).", "r²SCAN single point with band energies, 2 runs (8 atoms, 60 k-points): 21 s (bands at 28 k-points) and 31 s (bands at 90 k-points) on 4 vCPUs (Intel Xeon).", "r²SCAN0 single point with band energies (8 atoms, 72 k-points, bands at 5 k-points): 1.7 min on 16 vCPUs (AMD EPYC).", "Together these used 1.8 vCPU-hours."]}}